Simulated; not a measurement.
{"material": "amorphous SiO₂/largely crystalline HfO₂ with an oxide layer of 75% Ti and 25% Bi", "family": "dipole layers between amorphous silica and largely crystalline hafnia", "design": {"dopant": "Ti", "codopant": "Bi", "share": 25}, "added_cations_1e14_per_cm2": {"Bi": 1.81, "Ti": 5.44}, "method": "Learned potentials made this structure. NEP89 quenched the two films, and PET-MAD relaxed them, and then, with every mass set to 25 u, melted the middle of the stack at 5000 K, held it at 3200 K for 4.5 ps, cooled it to 1400 K in 9 ps and then to 100 K, and relaxed it. r²SCAN at 500 eV (PAW, Γ point, dipole correction) then relaxed it for up to 12 steps, towards 0.12 eV/Å. Atoms tagged 0 stayed where the potentials put them, and those tagged 2 moved as one body. The undoped stacks' and crystalline oxides' values were calculated beforehand in the DFT code, with the same PAW files. A threshold shift is the vacuum step of a blank, which is the same stack with a layer of HfO₂, less this stack's.", "check_against_measurements": "This method missed its check: for six elements, differences between mean shifts were 0.32 V off, where 0.25 was allowed and predicting no change gives 0.44. That supports a large change's direction, and not its size. The other quantities are unchecked. No measured shift was compared for Bi. Measured with Ti alone, in other stacks: about +0.25 V for 1 nm of its oxide (Maeng et al., Applied Physics Letters 96, 082905, 2010).", "limits": "There is no silicon channel, gate metal or fixed charge, and the layer was put at the interface by hand. The potentials have no explicit long-range electrostatics. PET-MAD's energies favour large dipoles more than r²SCAN's do, so it probably exaggerates differences between layers. The slab's free faces can set its gap. The melt's height is fixed by an assumed volume for each oxide, which the added thickness mostly repeats.", "note": "This is one small glass. Its step scatters from glass to glass by 0.6 to 1.2 V, depending on the layer, so only the mean of many is a prediction. A state's shares are as the DFT code divides it among the atoms, and another division would give other shares.", "zero_of_the_shifts": "The blank only adds HfO₂ to HfO₂, which should shift nothing, yet its vacuum step lies 0.26 ± 0.05 V from that of the stack with no layer, for an unknown cause. So the zero of these shifts is unsure by about that much, and those from the blank were mostly more negative than the measured ones.", "threshold_shift_of_all_cells_V": {"mean": -0.28, "standard_error": 0.057, "cells": 126, "mean_from_the_stack_with_no_layer": -0.018}, "r2SCAN": {"vacuum_step_hafnia_less_silica_eV": -0.573, "slab_gap_eV": 3.484, "highest_filled_state_shares": {"O": 0.83, "Si": 0.0, "Hf": 0.03, "Ti": 0.02, "Bi": 0.12}, "lowest_empty_state_shares": {"O": 0.19, "Si": 0.0, "Hf": 0.03, "Ti": 0.78, "Bi": 0.01}, "threshold_shift_V": -1.355, "largest_force_left_eV_per_angstrom": 0.077, "dopants": {"Bi": {"effective_coordination_number": 3.95, "oxygen_bond_angstrom": 2.251, "share_of_its_oxygens_on_Si": 0.0, "share_of_its_oxygens_on_Hf": 0.71}, "Ti": {"effective_coordination_number": 4.47, "oxygen_bond_angstrom": 1.876, "share_of_its_oxygens_on_Si": 0.14, "share_of_its_oxygens_on_Hf": 0.52}}, "Si_O_Si_bridges": 46, "oxygens_on_one_Si": 4, "O_O_bonds": 0}, "structure_from_the_learned_potentials": {"cell_angstrom": [10.5, 10.5, 29.0], "elements": "O O O O Si O O Si Si Si O O Si O O O O Si Si O O O O O Si Si O Si O O O O O Si Si Si O Si Si Si Si O O O O O O Si O O O O O O O O O O Si Si Si O O Si O O Si O O O Si O O O O O Hf O O Hf O O O O Hf O O O O O O O Hf O Hf O Hf O O Hf O O Hf Hf Hf Hf O Hf Hf O O Hf O O Hf O O O O O O Hf Hf O Hf O O O O O Hf Hf Hf O O Hf O Hf O O Hf O O O O O O O Ti O O O O O Ti Ti Ti O O Bi O O Ti Bi O Ti O", "tags": "10110100000110001001000101100101011111111000110110010101111011101001000121111222212212211111221112221112111221121212212121112112121222221221122211111111111111111111111", "positions_angstrom": [[2.443, 6.696, 10.27], [8.428, 9.501, 7.348], [1.236, 2.533, 9.557], [0.541, 6.433, 12.692], [6.46, 1.243, 5.871], [8.79, 0.356, 13.22], [7.334, 5.438, 5.588], [0.918, 10.482, 6.385], [5.293, 10.36, 8.116], [8.407, 6.592, 6.047], [3.147, 2.494, 5.954], [0.596, 4.454, 19.942], [6.476, 7.85, 10.946], [2.041, 4.934, 5.924], [6.105, 4.55, 7.838], [6.341, 0.931, 7.464], [5.168, 10.408, 9.727], [0.314, 2.493, 8.198], [7.405, 8.448, 8.043], [1.849, 9.919, 10.01], [0.814, 1.424, 7.108], [8.409, 8.034, 5.216], [5.873, 8.886, 7.655], [4.635, 5.192, 10.024], [0.693, 5.272, 6.792], [5.218, 10.336, 11.34], [5.702, 1.3, 11.971], [3.574, 0.929, 6.0], [9.287, 2.164, 8.591], [5.318, 2.782, 9.702], [3.861, 0.274, 7.475], [1.753, 1.224, 11.851], [2.281, 0.068, 5.487], [0.531, 9.452, 9.176], [1.016, 7.768, 13.509], [0.021, 5.136, 11.874], [3.742, 5.781, 12.415], [0.992, 6.576, 9.56], [9.053, 1.303, 9.94], [7.438, 5.112, 12.386], [2.153, 10.163, 11.58], [7.872, 6.982, 7.539], [10.147, 10.115, 5.437], [5.003, 0.852, 5.201], [6.338, 9.248, 11.847], [0.174, 7.963, 9.653], [0.218, 3.897, 7.457], [6.352, 2.421, 10.906], [1.247, 0.667, 14.664], [9.927, 5.966, 6.021], [1.153, 6.205, 8.02], [7.133, 6.52, 11.585], [7.592, 0.254, 5.211], [3.742, 10.043, 11.931], [3.555, 4.084, 7.965], [7.497, 1.451, 10.278], [4.888, 7.578, 10.698], [6.775, 3.776, 11.671], [0.875, 2.405, 11.163], [6.264, 4.364, 6.206], [3.884, 6.304, 10.899], [9.754, 10.362, 9.641], [0.06, 5.483, 10.293], [4.898, 4.13, 8.878], [9.816, 1.987, 11.188], [6.743, 2.852, 5.756], [3.355, 4.049, 6.339], [0.979, 3.803, 11.992], [0.94, 9.397, 7.589], [4.732, 4.597, 5.651], [8.635, 9.6, 5.738], [7.359, 8.318, 9.665], [4.526, 9.583, 21.983], [6.87, 4.16, 16.414], [9.664, 1.204, 16.308], [5.789, 0.786, 19.876], [6.891, 2.536, 19.67], [7.295, 0.837, 23.743], [1.997, 9.582, 21.777], [0.755, 2.584, 23.365], [7.294, 7.839, 23.755], [6.946, 7.421, 16.014], [7.294, 4.332, 23.749], [4.851, 4.338, 23.792], [9.629, 0.757, 18.377], [4.851, 7.832, 23.794], [4.53, 2.586, 21.978], [0.338, 6.124, 18.126], [8.373, 0.827, 20.113], [8.395, 4.25, 19.936], [3.136, 4.371, 20.149], [3.192, 9.549, 18.264], [6.0, 2.584, 23.372], [9.773, 9.583, 21.986], [4.37, 4.368, 18.546], [3.49, 0.982, 16.331], [4.261, 0.905, 18.358], [4.852, 0.836, 23.794], [7.246, 6.092, 21.794], [5.998, 9.583, 23.375], [9.482, 4.068, 16.639], [3.141, 7.79, 20.1], [9.911, 10.368, 14.771], [0.749, 6.084, 23.368], [1.581, 2.631, 19.714], [1.741, 9.58, 19.651], [0.592, 7.855, 19.982], [3.411, 7.834, 22.263], [5.994, 6.085, 23.375], [8.421, 6.141, 18.228], [0.608, 0.779, 19.855], [8.658, 7.836, 22.276], [5.518, 10.076, 14.605], [7.244, 9.585, 21.79], [6.991, 6.076, 19.61], [4.528, 6.086, 21.975], [10.107, 4.338, 23.796], [5.37, 2.626, 18.201], [2.048, 7.837, 23.741], [5.803, 9.875, 17.788], [9.774, 6.087, 21.982], [1.751, 6.126, 19.676], [6.985, 9.632, 19.637], [3.106, 0.918, 20.063], [3.414, 4.335, 22.26], [5.861, 7.897, 19.639], [7.359, 2.093, 14.743], [2.001, 2.586, 21.777], [5.846, 4.356, 19.963], [2.048, 4.331, 23.734], [4.301, 7.747, 18.297], [3.416, 0.834, 22.26], [8.662, 4.336, 22.275], [10.108, 0.835, 23.794], [9.777, 2.588, 21.982], [0.753, 9.582, 23.367], [8.367, 7.839, 20.169], [8.665, 0.835, 22.272], [2.048, 0.832, 23.731], [3.092, 6.075, 18.137], [9.646, 7.838, 18.569], [1.998, 6.09, 21.781], [10.105, 7.832, 23.799], [7.25, 2.59, 21.788], [1.453, 9.002, 12.478], [4.598, 5.599, 15.298], [10.44, 8.446, 14.49], [7.928, 2.091, 17.971], [7.146, 0.533, 13.987], [6.969, 5.334, 13.897], [9.024, 4.808, 12.335], [2.285, 7.223, 14.369], [8.367, 9.476, 18.171], [0.01, 2.682, 18.418], [6.312, 9.1, 16.125], [3.195, 5.568, 14.193], [9.754, 4.583, 18.474], [0.353, 9.514, 18.044], [5.581, 5.989, 18.016], [1.708, 2.38, 15.952], [4.466, 8.335, 16.289], [2.396, 4.054, 14.654], [8.189, 2.862, 16.319], [3.389, 9.772, 15.063], [7.847, 9.972, 15.375], [6.383, 5.683, 15.614], [2.852, 2.769, 18.12]]}, "structure_after_r2SCAN": {"cell_angstrom": [10.5, 10.5, 29.0], "elements": "O O O O Si O O Si Si Si O O Si O O O O Si Si O O O O O Si Si O Si O O O O O Si Si Si O Si Si Si Si O O O O O O Si O O O O O O O O O O Si Si Si O O Si O O Si O O O Si O O O O O Hf O O Hf O O O O Hf O O O O O O O Hf O Hf O Hf O O Hf O O Hf Hf Hf Hf O Hf Hf O O Hf O O Hf O O O O O O Hf Hf O Hf O O O O O Hf Hf Hf O O Hf O Hf O O Hf O O O O O O O Ti O O O O O Ti Ti Ti O O Bi O O Ti Bi O Ti O", "tags": "10110100000110001001000101100101011111111000110110010101111011101001000121111222212212211111221112221112111221121212212121112112121222221221122211111111111111111111111", "positions_angstrom": [[2.451, 6.735, 10.237], [8.428, 9.501, 7.348], [1.256, 2.559, 9.534], [0.564, 6.473, 12.656], [6.46, 1.243, 5.871], [8.788, 0.402, 13.01], [7.334, 5.438, 5.588], [0.918, 10.482, 6.385], [5.293, 10.36, 8.116], [8.407, 6.592, 6.047], [3.147, 2.494, 5.954], [0.506, 4.674, 19.598], [6.494, 7.869, 10.911], [2.041, 4.934, 5.924], [6.105, 4.55, 7.838], [6.341, 0.931, 7.464], [5.18, 10.436, 9.718], [0.314, 2.493, 8.198], [7.405, 8.448, 8.043], [1.873, 9.946, 9.969], [0.814, 1.424, 7.108], [8.409, 8.034, 5.216], [5.873, 8.886, 7.655], [4.617, 5.195, 10.014], [0.693, 5.272, 6.792], [5.228, 10.351, 11.325], [5.732, 1.316, 11.951], [3.574, 0.929, 6.0], [9.287, 2.164, 8.591], [5.318, 2.785, 9.696], [3.861, 0.274, 7.475], [1.79, 1.268, 11.8], [2.281, 0.068, 5.487], [0.54, 9.464, 9.175], [0.985, 7.828, 13.464], [0.022, 5.168, 11.871], [3.796, 5.922, 12.382], [0.991, 6.591, 9.556], [9.069, 1.314, 9.949], [7.437, 5.15, 12.371], [2.158, 10.201, 11.537], [7.872, 6.982, 7.539], [10.147, 10.115, 5.437], [5.003, 0.852, 5.201], [6.334, 9.252, 11.823], [0.177, 7.978, 9.649], [0.218, 3.897, 7.457], [6.374, 2.45, 10.885], [1.246, 0.664, 14.478], [9.927, 5.966, 6.021], [1.153, 6.205, 8.02], [7.146, 6.536, 11.53], [7.592, 0.254, 5.211], [3.747, 10.071, 11.902], [3.555, 4.084, 7.965], [7.512, 1.469, 10.272], [4.92, 7.612, 10.582], [6.8, 3.809, 11.629], [0.895, 2.448, 11.138], [6.264, 4.364, 6.206], [3.903, 6.363, 10.846], [9.773, 10.377, 9.649], [0.055, 5.5, 10.285], [4.898, 4.13, 8.878], [9.837, 2.035, 11.168], [6.743, 2.852, 5.756], [3.355, 4.049, 6.339], [0.987, 3.839, 11.972], [0.94, 9.397, 7.589], [4.732, 4.597, 5.651], [8.635, 9.6, 5.738], [7.402, 8.359, 9.658], [4.427, 9.789, 21.633], [6.87, 4.313, 16.311], [9.657, 1.416, 16.006], [5.711, 1.003, 19.57], [6.806, 2.75, 19.322], [7.196, 1.042, 23.393], [1.898, 9.787, 21.427], [0.656, 2.789, 23.016], [7.195, 8.045, 23.405], [7.005, 7.609, 15.748], [7.195, 4.538, 23.399], [4.752, 4.543, 23.442], [9.544, 0.95, 18.065], [4.752, 8.037, 23.444], [4.431, 2.791, 21.628], [0.279, 6.332, 17.769], [8.284, 1.022, 19.775], [8.303, 4.452, 19.588], [3.049, 4.565, 19.784], [3.088, 9.732, 17.86], [5.9, 2.79, 23.022], [9.674, 9.788, 21.636], [4.292, 4.571, 18.18], [3.511, 1.212, 16.014], [4.213, 1.086, 18.044], [4.753, 1.042, 23.444], [7.146, 6.298, 21.444], [5.899, 9.789, 23.025], [9.475, 4.264, 16.294], [3.044, 8.018, 19.756], [9.891, 10.447, 14.583], [0.65, 6.29, 23.018], [1.493, 2.834, 19.38], [1.658, 9.774, 19.29], [0.502, 8.062, 19.621], [3.312, 8.039, 21.913], [5.895, 6.29, 23.025], [8.353, 6.328, 17.88], [0.529, 0.962, 19.512], [8.559, 8.041, 21.926], [5.546, 10.244, 14.409], [7.145, 9.791, 21.44], [6.932, 6.275, 19.278], [4.429, 6.291, 21.625], [10.008, 4.543, 23.446], [5.274, 2.819, 17.881], [1.949, 8.042, 23.391], [5.704, 10.08, 17.519], [9.675, 6.293, 21.632], [1.671, 6.334, 19.325], [6.903, 9.839, 19.319], [3.016, 1.106, 19.706], [3.315, 4.54, 21.91], [5.782, 8.087, 19.324], [7.38, 2.302, 14.431], [1.902, 2.792, 21.427], [5.752, 4.578, 19.601], [1.949, 4.536, 23.384], [4.239, 7.952, 17.991], [3.317, 1.04, 21.91], [8.563, 4.542, 21.925], [10.008, 1.041, 23.445], [9.678, 2.793, 21.632], [0.654, 9.787, 23.017], [8.29, 8.033, 19.812], [8.566, 1.041, 21.922], [1.948, 1.037, 23.381], [3.042, 6.29, 17.812], [9.568, 8.032, 18.205], [1.899, 6.296, 21.431], [10.006, 8.038, 23.449], [7.151, 2.795, 21.438], [1.433, 9.045, 12.412], [4.546, 5.589, 15.281], [10.355, 8.489, 14.388], [7.849, 2.24, 17.633], [7.154, 0.696, 13.77], [6.901, 5.407, 13.846], [9.03, 4.852, 12.358], [2.269, 7.35, 14.336], [8.256, 9.664, 17.823], [-0.096, 2.877, 18.131], [6.345, 9.273, 15.902], [3.181, 5.702, 14.13], [9.685, 4.789, 18.134], [0.258, 9.714, 17.668], [5.558, 6.207, 17.652], [1.64, 2.503, 15.696], [4.519, 8.445, 16.001], [2.31, 4.213, 14.468], [8.182, 3.047, 16.009], [3.394, 9.927, 14.858], [7.855, 10.178, 15.193], [6.337, 5.854, 15.58], [2.739, 2.984, 17.764]]}, "run_times": ["melt and quench of 2 cells with the learned potential PET-MAD, 64 runs (167 atoms): 2,158 to 6,281 s each on 4 vCPUs (AMD EPYC, Intel Xeon).", "r²SCAN relaxation, 128 runs (167 atoms): 103 to 1,185 s each on 16 vCPUs (AMD EPYC, Intel Xeon).", "HSE06 single point, 4 runs (167 atoms): 488 to 725 s each on 16 vCPUs (AMD EPYC, Intel Xeon)."]}